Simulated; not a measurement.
{"formula": "PdNb3S6", "space_group": "P6_322", "property": "band gap", "method": {"name": "HSE06, without phonons or spin–orbit coupling", "program": "dft", "known_error": "In our tests HSE06 left no gap in two magnets that are measured to have one of about 1 eV or more."}, "notes": ["The calculation keeps the crystal's symmetry, so it could miss a gap that needs orbitals or charges to order, or atoms to pair.", "Spin–orbit coupling, which is left out, can open a gap in a partly filled 4d or 5d shell."], "caution": "Some of these results are doubtful; see the notes after them.", "structure": {"cell": {"a": 5.83, "c": 12.343}, "sites": [["Pd", "2c", "1/3", "2/3", 0.25], ["Nb", "2a", 0, 0, 0], ["Nb", "4f", "1/3", "2/3", 0.5023], ["S", "12i", 0.0047, 0.3331, 0.6255]], "relaxed_in": "r²SCAN", "starting_structure": "a calculated one from the Open Quantum Materials Database"}, "values": {"band_gap_eV": 0.0, "sizes_of_the_largest_moments_within_atomic_spheres_μB": {"Pd": 0.64}}, "ground_state": {"method": "r²SCAN", "program": "dft", "energy_above_hull_meV_per_atom": 5, "band_gap_eV": 0.0, "magnetic_order": "antiferromagnetic", "kind_of_order_is_decided_in_this_method": false}, "notes_on_the_results": {"notes": ["HSE06's run for the gap ends with other moments than the ground state's: the moment on one Pd goes from 0.14 to 0.64 μB.", "The remaining notes are on the crystal's structure and ground state.", "The magnetic order is undecided, since the lowest states are too close to rank with confidence. Only some starts reach its moments, and DFT often gives such a metal moments that the real one lacks, so this one's may not be real."]}, "run_times": {"this_property": ["HSE06 single point with band energies, 2 runs (40 atoms, 16 k-points, bands at 7 k-points, spin-polarised): 3.4 to 4.2 min each on 32 vCPUs (AMD EPYC).", "PBEsol+U single point, 7 runs (40 atoms, 9 k-points, spin-polarised): 32 to 80 s each on 4 vCPUs (AMD EPYC), summing to 6.6 min.", "PBEsol+U search for the lowest filling of the orbitals (40 atoms, 9 k-points, spin-polarised, light settings): 16 min on 4 vCPUs (AMD EPYC).", "Together these used 5.6 vCPU-hours."]}}